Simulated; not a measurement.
{"formula": "WS2", "space_group": "P6_3/mmc", "property": "point defect", "of": {"defect": "Sn on S's site"}, "method": {"name": "DD-RSH-CAM supercell at one k-point, with the atoms relaxed from where r²SCAN+rVV10 left them after a search in PBEsol, and corrected for its size, with r²SCAN+rVV10's changes of energy in a larger supercell of 114 atoms", "program": "VASP 6.6.1, with our DFT code for the band gap and the permittivities, and pydefect 0.10.1 for the correction", "known_error": "This sort of defect wasn't checked systematically, but donors' levels deeper than 0.1 eV were 0.4 eV from measured ones on average, and anion vacancies' 0.2 eV; those tests had no larger supercell and no relaxation in the hybrid. This method failed a later check on impurities of many sorts, though it would have passed without the cases in Ge. It missed 6 of 24 measured levels, and we allowed at most a fifth. With each missed one put at a band edge, it was off by 19% of the gap on average, and a guess of mid-gap by 28%. That leaves out 82 more, which it hadn't settled or hadn't been run for. Of the 17 in hosts other than Ge it missed 3, and was off by 14%, against that guess's 25%."}, "notes": ["Charges from +2 to −2 were calculated, in a supercell of 54 atoms whose images lie 9.5 Å apart. There, at one mean-value k-point, away from Γ, VASP relaxed 18 defect structures with PBEsol, and then, with r²SCAN+rVV10, the best at each charge that the defect held. A relaxation stops, often at its first step in the second functional, once it is predicted to gain under 4 meV more in the first or 8 meV in the second, and that gain is counted. One that runs out of steps may have up to 50 meV left. The size correction (after Kumagai and Oba) uses a static permittivity of 5.4 to 13.3 by axis.", "Each charge's spin was chosen at a k-point that splits degenerate levels, and in PBEsol unless another came close there, so a higher one may be the true one. Only the nearest neighbours are listed, so longer bonds may be left out.", "The remaining notes are on the crystal's structure and ground state.", "The gap in r²SCAN+rVV10 is typically 20 to 30% too narrow, by our tests."], "caution": "Some of these results are doubtful; see the notes after them.", "structure": {"cell": {"a": 3.17, "c": 12.492}, "sites": [["W", "2c", "1/3", "2/3", 0.25], ["S", "4f", "1/3", "2/3", 0.6249]], "relaxed_in": "r²SCAN+rVV10", "starting_structure": "a measured one from the Crystallography Open Database"}, "values": {"host_band_gap_eV": 1.62, "stable_charges": [1, 0, -1, -2], "transition_levels": [{"charges": "+1/0", "above_valence_band_eV": 0.06, "below_conduction_band_eV": 1.56}, {"charges": "0/-1", "above_valence_band_eV": 0.72, "below_conduction_band_eV": 0.9}, {"charges": "-1/-2", "above_valence_band_eV": 1.22, "below_conduction_band_eV": 0.4}], "capture_of_a_carrier": {"charge_before": 0, "captures": "electron", "zero_phonon_line_eV": 0.9, "relaxation_energy_eV": 0.15, "mean_phonon_energy_meV": 21, "huang_rhys_factor": 7.0, "classical_barrier_to_nonradiative_capture_eV": 0.95, "emission_peak_if_radiative_eV": 0.75, "emission_width_at_300_K_eV": 0.21}}, "ground_state": {"method": "r²SCAN+rVV10", "program": "our DFT code", "energy_above_hull_meV_per_atom": 0, "magnetic_order": "none"}, "notes_on_the_results": {"notes": ["VASP then relaxed the perfect cell and five of the defect's structures in DD-RSH-CAM, on the same lattice but without dispersion forces. The perfect cell's atoms moved by up to 0.02 Å, which gained 0.17 eV, and the defect's structures were given the same moves beforehand. The valence-band top is the perfect cell's highest level, moved by r²SCAN's step from its k-point to the true top. The gap of 1.62 eV is DD-RSH-CAM's by our DFT code on r²SCAN's structure, plus the 0.01 eV by which relaxing widened it at the cell's k-point. These values leave out spin–orbit coupling, which narrows the ground state's gap by 0.05 eV. DD-RSH-CAM's share of exact exchange falls from 100% at short range to 9% at long range, which is the inverse of the crystal's electronic permittivity, and is half way between at 0.3 Å. Where a band edge is made of d levels whose shell isn't full, DD-RSH-CAM's gap can be far too wide: by 1 to 3 eV in the monoxides from MnO to NiO (Liu et al., 2020, J. Phys.: Condens. Matter 32, 015502). In our tests it is 0.7 eV too wide in TiO₂, whose shell is empty, and in LiCoO₂, whose cobalt has no moment, it is 6.5 eV where HSE06 gives 4.2.", "With r²SCAN+rVV10, VASP also relaxed the states that are stable or nearly so in a larger supercell, of 114 atoms whose images lie 13.8 Å apart, and corrected them likewise. That changed their energies by +0.12 eV at +2, +0.04 eV at +1, 0.00 eV at 0, −0.02 eV at −1 and −0.05 eV at −2. DD-RSH-CAM wasn't run in that cell, and its energies at those charges are given the same changes.", "As the Fermi level rises through the gap, the defect's charge goes from +1 to 0, then −1, then −2. (+1/0) lies 0.06 eV above the valence-band top and 1.56 eV below the conduction-band bottom. (0/−1) lies 0.72 eV above the valence-band top and 0.90 eV below the conduction-band bottom. (−1/−2) lies 1.22 eV above the valence-band top and 0.40 eV below the conduction-band bottom.", "Counting from the valence-band top, the study from r²SCAN+rVV10's energies, in HSE06's gap of 1.6 eV, has (+1/0) at 0.06 eV; (0/−1) at 0.65 eV; (−1/−2) at 1.13 eV. That puts (+1/0) 1.52 eV, (0/−1) 0.93 eV and (−1/−2) 0.45 eV below HSE06's conduction-band bottom.", "At a charge of −2, it has 3 W at 2.78 Å and 9 S at 3.20 to 3.25 Å, where S had 3 W at 2.39 Å and 6 S at 3.17 Å, and lies 0.5 Å off the site. At a charge of −1, with one unpaired electron and 61% of the atoms' spin on two W, it has 3 W at 2.83 to 2.87 Å and 9 S at 3.19 to 3.24 Å, where S had 3 W at 2.39 Å and 6 S at 3.17 Å, and lies 0.5 Å off the site. At a charge of 0, with two unpaired electrons and 84% of the atoms' spin on three W and one Sn, it has 3 W at 2.92 to 2.95 Å and 9 S at 3.15 to 3.23 Å, where S had 3 W at 2.39 Å and 6 S at 3.17 Å, and lies 0.6 Å off the site. At a charge of +1, with one unpaired electron and 60% of the atoms' spin on two W, it has 3 W at 3.02 to 3.08 Å and 9 S at 3.03 to 3.28 Å, where S had 3 W at 2.39 Å and 6 S at 3.17 Å, and lies 0.8 Å off the site.", "The defect's own relaxation in DD-RSH-CAM gained 0.02 eV at +2, 0.01 eV at +1, 0.00 eV at 0, 0.00 eV at −1 and 0.00 eV at −2.", "At a charge of 0 the defect can capture an electron from the conduction-band bottom, which frees 0.90 eV. The atoms then move, by 2.0 amu^½ Å in mass-weighted distance, and give 0.15 eV to phonons, so the emission peaks at 0.75 eV. By the forces that set off that motion, the phonons' mean energy is 21 meV, and so the Huang–Rhys factor is 7.0. That makes the band 0.13 eV wide at half its height in the cold, and 0.21 eV at 300 K. The two states' parabolas cross 0.95 eV up, which is the classical barrier to capture without light. Any error in DD-RSH-CAM's gap passes into these energies. Stiff modes rule the phonons' mean energy, so the Huang–Rhys factor is a lower bound. This hybrid's light wasn't checked against measurement.", "In r²SCAN another spin lay about as low at a charge of 0. The hybrid wasn't run with that spin, so such a charge may be more stable than it seems here.", "The level (+1/0) lies so near the valence-band top that the charge +1 may not be stable.", "The functionals r²SCAN+rVV10, HSE06 and DD-RSH-CAM agree that this defect can turn positive (a donor level) or negative (an acceptor level), and that it is stable at a charge of +1, 0, −1 and −2. A level counts here however deep it is, and needn't dope the crystal. Of the levels that can be compared, (+1/0) differs most: r²SCAN+rVV10, HSE06 and DD-RSH-CAM put it 4%, 0% and 4% of the way up their gaps, and differ by 4% of the gap. These results aren't independent: each hybrid starts from r²SCAN+rVV10's structures and spins and tries no other charge, and r²SCAN+rVV10 takes HSE06's band edges.", "Across a series of dopants on S's site in this crystal, r²SCAN+rVV10 and HSE06 agree on the trend of the levels that both give as values. Among 6 dopants, 13 pairs of those levels have the same charges and lie at least 5% of the gap apart in some functional, and both put 13 of these pairs in the same order. That leaves out any level that one of them doesn't settle, on which they may agree less. On whether a dopant can turn positive, negative, both or neither anywhere in the gap, they agree for 9 of the 9 whose stable charges both give. DD-RSH-CAM has too few of those levels to be compared."]}, "run_times": {"this_property": ["Our DFT code, r²SCAN DFPT permittivity and Born charges with their ground state (6 atoms, 243 k-points, further k-points of its own for the field's response): 30 s on 4 vCPUs (AMD EPYC).", "Our DFT code, RPA@r²SCAN dielectric matrix at one q-point with its ground state (6 atoms, 9 k-points, 976 empty bands, 150 eV screening cutoff): 7 s on 16 vCPUs (AMD EPYC).", "Our DFT code, DD-RSH-CAM single point (6 atoms, 243 k-points): 22 s on 16 vCPUs (AMD EPYC).", "Our DFT code, DD-RSH-CAM's screened stand-in single point with band energies (6 atoms, 243 k-points, bands at 4 k-points): 52 s on 16 vCPUs (AMD EPYC).", "Our DFT code, r²SCAN single point, 2 runs (6 atoms): 5 s (98 k-points) and 5 s (432 k-points) on 4 vCPUs (AMD EPYC).", "Our DFT code, r²SCAN single point with band energies, 4 runs (6 atoms): from 4 s (98 k-points, bands at 7 k-points) to 5 s (98 k-points, bands at 21 k-points) on 4 vCPUs (AMD EPYC), summing to 18 s.", "Our DFT code, HSE06 single point with band energies (6 atoms, 243 k-points, bands at 4 k-points): 33 s on 16 vCPUs (AMD EPYC).", "Our DFT code, r²SCAN DFPT Γ-point phonons, permittivity and Born charges with their ground state (6 atoms, 243 k-points, further k-points of its own for the field's response): 18 s on 16 vCPUs (AMD EPYC).", "pydefect, finite-size charge corrections, 31 runs: 1 to 3 s each on 4 vCPUs (AMD EPYC), summing to 70 s.", "Its runs, timed or not, include those on the perfect crystal, and the semilocal search for the defect's structures."]}}